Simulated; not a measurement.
{"material": "amorphous SiO₂/largely crystalline HfO₂ with an oxide layer of 75% Ag and 25% Ti", "family": "dipole layers between amorphous silica and largely crystalline hafnia", "design": {"dopant": "Ag", "codopant": "Ti", "share": 25}, "added_cations_1e14_per_cm2": {"Ag": 5.44, "Ti": 1.81}, "method": "Learned potentials made this structure. NEP89 quenched the two films, and PET-MAD relaxed them, and then, with every mass set to 25 u, melted the middle of the stack at 5000 K, held it at 3200 K for 4.5 ps, cooled it to 1400 K in 9 ps and then to 100 K, and relaxed it. r²SCAN at 500 eV (PAW, Γ point, dipole correction) then relaxed it for up to 12 steps, towards 0.12 eV/Å. Atoms tagged 0 stayed where the potentials put them, and those tagged 2 moved as one body. The undoped stacks' and crystalline oxides' values were calculated beforehand in the DFT code, with the same PAW files. A threshold shift is the vacuum step of a blank, which is the same stack with a layer of HfO₂, less this stack's.", "check_against_measurements": "This method missed its check: for six elements, differences between mean shifts were 0.32 V off, where 0.25 was allowed and predicting no change gives 0.44. That supports a large change's direction, and not its size. The other quantities are unchecked. No measured shift was compared for Ag. Measured with Ti alone, in other stacks: about +0.25 V for 1 nm of its oxide (Maeng et al., Applied Physics Letters 96, 082905, 2010).", "limits": "There is no silicon channel, gate metal or fixed charge, and the layer was put at the interface by hand. The potentials have no explicit long-range electrostatics. PET-MAD's energies favour large dipoles more than r²SCAN's do, so it probably exaggerates differences between layers. The slab's free faces can set its gap. The melt's height is fixed by an assumed volume for each oxide, which the added thickness mostly repeats.", "note": "This is one small glass. Its step scatters from glass to glass by 0.6 to 1.2 V, depending on the layer, so only the mean of many is a prediction. A state's shares are as the DFT code divides it among the atoms, and another division would give other shares.", "zero_of_the_shifts": "The blank only adds HfO₂ to HfO₂, which should shift nothing, yet its vacuum step lies 0.26 ± 0.05 V from that of the stack with no layer, for an unknown cause. So the zero of these shifts is unsure by about that much, and those from the blank were mostly more negative than the measured ones.", "threshold_shift_of_all_cells_V": {"mean": -0.882, "standard_error": 0.079, "cells": 122, "mean_from_the_stack_with_no_layer": -0.603}, "r2SCAN": {"vacuum_step_hafnia_less_silica_eV": -0.859, "slab_gap_eV": 2.378, "highest_filled_state_shares": {"Si": 0.02, "O": 0.33, "Hf": 0.01, "Ag": 0.63, "Ti": 0.02}, "lowest_empty_state_shares": {"Si": 0.01, "O": 0.34, "Hf": 0.1, "Ag": 0.26, "Ti": 0.29}, "threshold_shift_V": -1.223, "largest_force_left_eV_per_angstrom": 0.065, "dopants": {"Ag": {"effective_coordination_number": 2.7, "oxygen_bond_angstrom": 2.249, "share_of_its_oxygens_on_Si": 0.4, "share_of_its_oxygens_on_Hf": 0.67}, "Ti": {"effective_coordination_number": 4.19, "oxygen_bond_angstrom": 1.861, "share_of_its_oxygens_on_Si": 0.2, "share_of_its_oxygens_on_Hf": 0.7}}, "Si_O_Si_bridges": 41, "oxygens_on_one_Si": 14, "O_O_bonds": 0}, "structure_from_the_learned_potentials": {"cell_angstrom": [10.5, 10.5, 29.0], "elements": "Si Si Si O O Si O Si O O O O O Si O Si O Si O O O Si O O Si O O O O O Si Si Si O Si Si O Si O O O O Si O Si O O O O O Si Si O O O Si Si O O O Si O O Si O O O O O O O O Hf O O O Hf O O O O O O O O O O O Hf Hf O O O O Hf O Hf Hf Hf Hf Hf O O O O Hf O Hf O Hf Hf O O O O Hf O O Hf O Hf Hf Hf O O Hf Hf O Hf Hf O O O O Hf O O O O O O O O O Ag O O O O Ag O Ag O Ag Ti Ag Ti O Ag", "tags": "100000100111101010100010000011111100110000011010001111111110111101101000122212212212222111111221112121211212122211211122211221112212212111221221111111111111111", "positions_angstrom": [[1.791, 4.084, 12.279], [4.351, 6.326, 8.994], [2.448, 8.462, 8.145], [2.838, 4.144, 6.305], [7.627, 9.33, 5.447], [5.653, 1.527, 7.894], [5.127, 0.743, 9.24], [7.677, 0.293, 6.141], [6.146, 0.677, 6.575], [0.964, 2.266, 9.653], [7.899, 3.066, 18.08], [3.931, 6.503, 10.538], [6.448, 1.464, 13.425], [7.079, 5.138, 6.247], [8.513, 9.739, 11.862], [1.261, 4.443, 6.555], [2.894, 0.809, 10.709], [0.442, 7.311, 6.496], [5.841, 7.285, 12.153], [1.574, 8.473, 6.761], [0.241, 3.421, 5.753], [9.214, 2.897, 6.07], [8.692, 5.519, 12.358], [8.537, 1.519, 5.411], [8.112, 7.9, 6.077], [5.745, 7.101, 8.835], [7.882, 7.853, 7.698], [10.353, 6.924, 7.946], [6.067, 4.158, 13.39], [0.417, 0.169, 11.218], [0.017, 7.766, 9.374], [9.424, 10.249, 10.667], [5.93, 2.733, 14.208], [9.731, 4.289, 10.189], [7.291, 6.694, 8.687], [4.309, 4.074, 6.983], [6.716, 2.913, 15.602], [8.05, 3.136, 16.437], [3.362, 9.729, 8.493], [4.557, 2.524, 7.296], [8.149, 4.062, 5.686], [8.451, 0.153, 7.559], [8.473, 1.536, 8.428], [9.562, 9.042, 9.563], [3.917, 10.371, 9.872], [7.405, 5.312, 7.839], [1.514, 8.345, 9.449], [3.285, 7.091, 8.059], [7.002, 2.208, 8.497], [9.685, 7.836, 5.643], [3.106, 3.479, 14.609], [9.211, 5.674, 10.848], [7.936, 6.376, 10.106], [2.873, 1.274, 16.714], [1.28, 2.506, 12.2], [1.4, 1.417, 10.976], [4.368, 7.651, 11.606], [8.887, 1.092, 9.914], [10.383, 6.774, 10.654], [4.376, 4.826, 8.418], [1.396, 1.589, 16.168], [1.696, 2.784, 15.05], [0.007, 9.918, 17.866], [0.721, 3.867, 9.642], [0.984, 4.418, 8.174], [4.42, 9.166, 10.894], [1.16, 5.247, 13.244], [9.368, 2.627, 7.668], [7.673, 1.125, 19.603], [7.318, 6.586, 5.513], [1.026, 5.926, 5.917], [5.529, 4.662, 6.058], [1.239, 9.986, 19.49], [3.856, 6.399, 21.767], [6.343, 1.152, 23.526], [3.856, 9.898, 21.768], [6.396, 2.772, 19.438], [6.386, 6.399, 21.569], [1.138, 6.395, 21.59], [3.434, 7.722, 15.814], [6.342, 4.65, 23.523], [3.544, 1.145, 23.587], [8.624, 4.629, 16.112], [8.783, 8.147, 23.589], [1.098, 4.645, 23.546], [6.343, 8.155, 23.519], [9.112, 2.892, 21.775], [10.367, 1.141, 19.868], [6.587, 9.852, 19.442], [6.881, 5.896, 13.098], [7.691, 8.151, 19.909], [8.06, 9.796, 17.987], [10.454, 7.459, 17.036], [6.385, 9.906, 21.565], [2.395, 6.396, 23.17], [5.283, 10.015, 17.812], [4.237, 8.182, 17.548], [4.066, 4.528, 17.47], [10.23, 1.144, 22.069], [9.125, 1.04, 18.123], [7.636, 9.897, 23.154], [7.183, 6.677, 14.814], [1.14, 9.897, 21.589], [5.138, 8.189, 19.859], [2.532, 3.968, 18.572], [2.394, 2.894, 23.169], [8.171, 6.314, 18.253], [10.227, 4.644, 22.072], [0.555, 2.158, 17.513], [7.636, 6.396, 23.156], [2.395, 9.896, 23.17], [9.112, 9.895, 21.773], [5.982, 5.016, 16.973], [0.898, 7.898, 14.491], [6.387, 2.895, 21.567], [1.131, 2.892, 19.427], [3.913, 6.333, 18.308], [5.211, 1.088, 19.962], [7.635, 2.893, 23.156], [3.543, 8.146, 23.586], [4.974, 4.648, 22.05], [3.908, 0.906, 18.301], [6.393, 6.615, 19.416], [1.14, 2.89, 21.587], [3.858, 2.897, 21.771], [9.213, 8.17, 18.468], [2.452, 6.774, 14.38], [2.826, 9.376, 18.452], [4.973, 8.15, 22.048], [4.975, 1.148, 22.049], [2.422, 1.199, 19.628], [1.099, 8.147, 23.547], [8.782, 4.643, 23.587], [6.185, 7.525, 17.454], [10.228, 8.146, 22.072], [5.658, 4.682, 19.827], [4.931, 2.71, 18.017], [0.061, 8.292, 19.936], [1.099, 1.148, 23.546], [8.785, 1.143, 23.588], [1.781, 4.527, 10.713], [9.113, 6.396, 21.777], [3.542, 4.648, 23.584], [3.327, 7.54, 12.825], [0.005, 5.438, 17.976], [9.022, 9.154, 15.397], [3.222, 3.945, 13.045], [10.429, 4.386, 19.909], [3.208, 4.849, 15.556], [9.77, 8.436, 13.06], [4.4, 2.57, 14.803], [7.817, 0.176, 14.514], [0.808, 0.264, 15.491], [10.107, 4.96, 14.656], [7.242, 6.142, 16.567], [2.124, 6.394, 19.63], [0.152, 9.019, 15.87], [8.884, 1.765, 16.221], [6.325, 10.26, 12.007]]}, "structure_after_r2SCAN": {"cell_angstrom": [10.5, 10.5, 29.0], "elements": "Si Si Si O O Si O Si O O O O O Si O Si O Si O O O Si O O Si O O O O O Si Si Si O Si Si O Si O O O O Si O Si O O O O O Si Si O O O Si Si O O O Si O O Si O O O O O O O O Hf O O O Hf O O O O O O O O O O O Hf Hf O O O O Hf O Hf Hf Hf Hf Hf O O O O Hf O Hf O Hf Hf O O O O Hf O O Hf O Hf Hf Hf O O Hf Hf O Hf Hf O O O O Hf O O O O O O O O O Ag O O O O Ag O Ag O Ag Ti Ag Ti O Ag", "tags": "100000100111101010100010000011111100110000011010001111111110111101101000122212212212222111111221112121211212122211211122211221112212212111221221111111111111111", "positions_angstrom": [[1.921, 4.038, 12.256], [4.351, 6.326, 8.994], [2.448, 8.462, 8.145], [2.838, 4.144, 6.305], [7.627, 9.33, 5.447], [5.653, 1.527, 7.894], [5.145, 0.728, 9.23], [7.677, 0.293, 6.141], [6.146, 0.677, 6.575], [1.008, 2.253, 9.64], [8.14, 2.985, 18.047], [3.963, 6.496, 10.546], [6.634, 1.516, 13.301], [7.079, 5.138, 6.247], [8.559, 9.692, 11.847], [1.261, 4.443, 6.555], [2.928, 0.783, 10.71], [0.442, 7.311, 6.496], [5.941, 7.279, 12.122], [1.574, 8.473, 6.761], [0.241, 3.421, 5.753], [9.214, 2.897, 6.07], [8.786, 5.516, 12.356], [8.537, 1.519, 5.411], [8.112, 7.9, 6.077], [5.745, 7.101, 8.835], [7.882, 7.853, 7.698], [10.353, 6.924, 7.946], [6.229, 4.198, 13.455], [0.439, 0.164, 11.196], [0.029, 7.769, 9.368], [9.446, 10.243, 10.654], [6.131, 2.725, 14.182], [9.775, 4.276, 10.189], [7.291, 6.694, 8.687], [4.309, 4.074, 6.983], [6.936, 2.798, 15.575], [8.272, 3.041, 16.408], [3.362, 9.729, 8.493], [4.557, 2.524, 7.296], [8.149, 4.062, 5.686], [8.451, 0.153, 7.559], [8.473, 1.536, 8.428], [9.584, 9.053, 9.53], [3.947, 10.348, 9.869], [7.405, 5.312, 7.839], [1.524, 8.344, 9.45], [3.285, 7.091, 8.059], [7.002, 2.208, 8.497], [9.685, 7.836, 5.643], [3.294, 3.426, 14.546], [9.253, 5.668, 10.831], [7.972, 6.362, 10.089], [3.139, 1.228, 16.689], [1.34, 2.489, 12.186], [1.437, 1.4, 10.965], [4.453, 7.639, 11.603], [8.894, 1.089, 9.912], [10.416, 6.771, 10.637], [4.376, 4.826, 8.418], [1.653, 1.516, 16.146], [1.91, 2.712, 15.024], [0.262, 9.797, 17.84], [0.763, 3.854, 9.645], [0.984, 4.418, 8.174], [4.475, 9.147, 10.878], [1.353, 5.202, 13.254], [9.368, 2.627, 7.668], [7.95, 1.028, 19.558], [7.318, 6.586, 5.513], [1.026, 5.926, 5.917], [5.529, 4.662, 6.058], [1.503, 9.894, 19.464], [4.165, 6.293, 21.743], [6.653, 1.047, 23.502], [4.166, 9.793, 21.745], [6.666, 2.674, 19.415], [6.695, 6.294, 21.545], [1.448, 6.289, 21.566], [3.628, 7.616, 15.858], [6.652, 4.544, 23.499], [3.853, 1.039, 23.563], [8.832, 4.535, 16.067], [9.092, 8.041, 23.565], [1.407, 4.54, 23.522], [6.652, 8.05, 23.495], [9.422, 2.786, 21.751], [10.644, 1.041, 19.831], [6.854, 9.753, 19.409], [7.007, 5.934, 13.115], [7.943, 8.046, 19.884], [8.323, 9.685, 17.965], [10.536, 7.346, 16.935], [6.694, 9.8, 21.541], [2.704, 6.29, 23.146], [5.536, 9.913, 17.786], [4.498, 8.081, 17.565], [4.324, 4.41, 17.386], [10.54, 1.038, 22.046], [9.385, 0.933, 18.076], [7.945, 9.791, 23.13], [7.424, 6.679, 14.814], [1.449, 9.791, 21.565], [5.403, 8.094, 19.829], [2.804, 3.852, 18.511], [2.704, 2.789, 23.145], [8.409, 6.179, 18.266], [10.537, 4.538, 22.048], [0.802, 2.058, 17.488], [7.945, 6.291, 23.132], [2.704, 9.79, 23.146], [9.422, 9.789, 21.749], [6.236, 4.935, 16.937], [1.073, 7.859, 14.464], [6.697, 2.789, 21.543], [1.41, 2.793, 19.397], [4.258, 6.193, 18.294], [5.491, 0.981, 19.93], [7.945, 2.787, 23.132], [3.852, 8.04, 23.562], [5.284, 4.543, 22.026], [4.174, 0.824, 18.273], [6.639, 6.492, 19.389], [1.449, 2.784, 21.563], [4.168, 2.792, 21.747], [9.464, 8.061, 18.48], [2.617, 6.736, 14.406], [3.085, 9.286, 18.434], [5.282, 8.044, 22.024], [5.285, 1.043, 22.026], [2.698, 1.106, 19.598], [1.408, 8.042, 23.523], [9.091, 4.537, 23.563], [6.456, 7.438, 17.435], [10.538, 8.041, 22.048], [5.937, 4.567, 19.831], [5.206, 2.62, 17.991], [0.36, 8.181, 19.905], [1.409, 1.042, 23.523], [9.095, 1.037, 23.564], [1.846, 4.502, 10.697], [9.422, 6.29, 21.753], [3.851, 4.542, 23.561], [3.463, 7.536, 12.858], [0.262, 5.34, 17.921], [9.215, 9.198, 15.335], [3.374, 3.833, 12.962], [10.734, 4.303, 19.876], [3.411, 4.799, 15.484], [9.926, 8.47, 13.047], [4.606, 2.547, 14.777], [8.0, 0.199, 14.42], [1.064, 0.19, 15.477], [10.313, 4.89, 14.65], [7.504, 6.075, 16.558], [2.417, 6.264, 19.585], [0.319, 8.98, 15.839], [9.127, 1.687, 16.191], [6.358, 10.24, 12.027]]}, "run_times": ["melt and quench of 2 cells with the learned potential PET-MAD, 64 runs (159 atoms): 2,038 to 5,096 s each on 4 vCPUs (AMD EPYC, Intel Xeon).", "r²SCAN relaxation, 122 runs (159 atoms): 91 to 1,051 s each on 16 vCPUs (AMD EPYC, Intel Xeon).", "HSE06 single point, 4 runs (159 atoms): 439 to 852 s each on 16 vCPUs (AMD EPYC, Intel Xeon)."]}